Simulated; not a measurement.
{"formula": "Cs2UO2(P2O7)", "space_group": "Pmmn", "property": "point defect", "of": {"defect": "Nb on U's site"}, "method": {"name": "r²SCAN supercell at one k-point, searched from several starting structures in PBEsol, corrected for its size, and set against HSE06's band edges", "program": "VASP 6.6.1, with our DFT code for the band edges and the permittivity, and pydefect 0.10.1 for the correction", "known_error": "Twenty-four acceptors' levels were 0.26 eV from measured ones on average, and mostly too deep; formation energies were 0.5 eV off for Schottky and Frenkel pairs, nearly all in halides, and a like calculation of neutral oxygen vacancies was 0.8 eV off."}, "notes": ["Charges from +1 to −1 were calculated, in a supercell of 112 atoms whose images lie 12.4 Å apart. There, at one mean-value k-point, away from Γ, VASP relaxed ten defect structures with PBEsol, and then, with r²SCAN, the best at each charge that the defect held. A relaxation stops, often at its first step in the second functional, once it is predicted to gain under 4 meV more in the first or 8 meV in the second, and that gain is counted. One that runs out of steps may have up to 50 meV left. The size correction (after Kumagai and Oba) uses a static permittivity of 5.4 to 9.0 by axis.", "The band edges are HSE06's, by our DFT code, 4.4 eV apart. Aligned by the mean electrostatic potential, HSE06's valence-band top lies 0.84 eV below r²SCAN's, and its conduction-band bottom 0.99 eV above r²SCAN's, whose gap is 2.52 eV with the supercell's settings. These values leave out spin–orbit coupling, which narrows the ground state's gap by 0.21 eV. Unless it is said below, a deep level stays put while those edges move, so its depth changes by that edge's shift.", "This Nb has no valence electron left to give once the defect's charge is −1, so at +1 the further holes are on the host's atoms. Only the nearest neighbours are listed, so longer bonds may be left out.", "The remaining notes are on the crystal's structure and ground state.", "Where empty 5f levels set the gap, that in r²SCAN can be far narrower than a hybrid functional's, and we haven't tested it against measurement.", "With spin–orbit coupling a gap in r²SCAN is usually too narrow, so it needn't be nearer the real one than the gap without."], "caution": "Some of these results are doubtful; see the notes after them.", "values": {"stable_charges": null, "transition_levels": null}, "structure": {"origin_choice": 2, "cell": {"a": 12.691, "b": 12.835, "c": 6.192}, "sites": [["Cs", "4e", 0.25, 0.0737, 0.4832], ["Cs", "4f", 0.5719, 0.25, 0.4926], ["U", "4c", 0, 0, 0], ["P", "4e", 0.25, 0.6328, 0.9938], ["P", "4f", 0.1313, 0.25, 0.9879], ["O", "2a", 0.25, 0.25, 0.0862], ["O", "2b", 0.25, 0.75, 0.0909], ["O", "4e", 0.25, 0.6331, 0.754], ["O", "4f", 0.1325, 0.25, 0.7483], ["O", "8g", 0.0453, 0.0118, 0.7274], ["O", "8g", 0.0811, 0.1535, 0.0942], ["O", "8g", 0.1515, 0.5849, 0.1004]], "relaxed_in": "r²SCAN", "starting_structure": "a calculated one from the Materials Project"}, "ground_state": {"method": "r²SCAN", "program": "our DFT code", "energy_above_hull_meV_per_atom": 0, "magnetic_order": "none"}, "notes_on_the_results": {"notes": ["The defect's levels aren't settled, since at a charge of −1 a run didn't finish or didn't settle.", "The study goes on without counting those runs of the defect, so none of the numbers below is settled. As the Fermi level rises through the gap, the defect's charge goes from +1 to 0, then −1. (+1/0) lies 1.46 eV above the valence-band top and 2.89 eV below the conduction-band bottom. (0/−1) lies 2.32 eV above the valence-band top and 2.04 eV below the conduction-band bottom.", "At a charge of −1, it has 4 O at 1.80 to 2.10 Å, where U had 3 O at 1.79 to 2.30 Å, and 2 O atoms have moved 0.6 to 0.7 Å off their sites. At a charge of 0, with one unpaired electron and 78% of the atoms' spin on one O, it has 5 O at 1.76 to 2.12 Å, where U had 4 O at 1.79 to 2.30 Å. At a charge of +1, it has 5 O at 1.74 to 2.11 Å, where U had 2 O at 1.79 Å, and lies 0.3 Å off the site, and one O atom has moved 2.0 Å off its site, and two O have formed a bond of 1.49 Å.", "Formation energy, not settled: 3.26 eV with the Fermi level in mid-gap (1.80 eV at the valence-band top and 1.23 eV at the conduction-band bottom), under the conditions of growth that favour the defect most, with chemical potentials, counted from the elements at 0 K, of −7.62 eV for Nb and −10.55 eV for U, in equilibrium with O₂ gas at 1000 K and 1 bar, solid Cs₃NbO(PO₄)₂ (structure by analogy) and solid CsNb(PO₄)₂ from the Materials Project.", "At a charge of −1 the defect can capture a hole from the valence-band top, which frees 2.32 eV. Its luminescence isn't settled, since its levels aren't, so these numbers are only for information. The atoms then move, by 7.7 amu^½ Å in mass-weighted distance, and give 1.22 eV to phonons, so the emission peaks at 1.09 eV. Of that relaxation, 0.30 eV is the correction for the cell's size, mostly for the ions' polarisation beyond it. The motion and its forces are only those within the cell. By the forces that set off that motion, the phonons' mean energy is 32 meV, and so the Huang–Rhys factor is 38. That makes the band 0.47 eV wide at half its height in the cold, and 0.63 eV at 300 K. The two states' parabolas cross 0.24 eV up, which is the classical barrier to capture without light. Any error in HSE06's gap passes into these energies.", "At a charge of −1 at least one starting structure didn't settle, or rearranged the whole cell, and is left out. Where Nb has a partly filled d or f shell, its levels are less sure, since r²SCAN misplaces such a shell. Much of the conduction-band bottom lies on U, whose 5f levels r²SCAN misplaces, so the defect's levels are less sure than usual.", "The remaining notes are on the crystal's structure and ground state.", "The ground state's band edges weren't searched for again with spin–orbit coupling, so its gap with that may be too wide."]}, "run_times": {"this_property": ["Our DFT code, r²SCAN single point (56 atoms, 12 k-points): 32 s on 4 vCPUs (AMD EPYC).", "Our DFT code, HSE06 single point with band energies (56 atoms, 6 k-points, bands at 1 k-point): 3.2 min on 32 vCPUs (AMD EPYC).", "Our DFT code, r²SCAN single point with band energies (56 atoms, 45 k-points, bands at 4 k-points): 20 s on 16 vCPUs (AMD EPYC).", "Our DFT code, r²SCAN DFPT Γ-point phonons, permittivity and Born charges with their ground state (56 atoms, 24 k-points, 96-point k-mesh for the field's response in a reduced basis): 73 min on 32 vCPUs (AMD EPYC).", "pydefect, finite-size charge corrections, 9 runs: 3 to 4 s each on 4 vCPUs (AMD EPYC), summing to 28 s.", "Its runs, timed or not, include those on the perfect crystal, and any on an element, but not those behind its hull of competing phases."]}}